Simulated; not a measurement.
{"formula": "TlPd3O4", "space_group": "Fm-3m", "property": "relaxed structure and formation energy", "method": {"name": "r²SCAN", "program": "our DFT code", "known_error": "On oxides and halides in our tests, it missed measured formation enthalpies by 0.07 eV per atom and volumes by 1% on average. Its competing phases and elements may have used any of our builds. Put on one zero, their energies agreed within 0.13 meV per atom in nine of ten, but about one magnetic run in fifty ended in another state."}, "notes": ["A learned potential took the relaxation's first steps, and DFT finished it. No distortion of lower symmetry was looked for, except any that an order of spins or orbitals brings, so the crystal may be unstable against one.", "The values with spin–orbit coupling rest on a further run, with no atom moved. All the others leave it out. In our tests on six compounds, our DFT code and VASP differed by 0.01 eV per atom on average in the coupling's effect on the formation energy.", "The hull is built from a list of measured and predicted phases of these elements, in the same method. Most of those were relaxed by a learned potential and then loosely by DFT, which in a few left the potential's cell as it was.", "In our tests the cohesive energies of 22 transition metals missed by 0.4 eV per atom on average, and a compound carries its elements' errors in proportion.", "Without spin–orbit coupling, which lowers free atoms of Tl, Pb, Bi and Po, the cohesive energy is too high.", "A label such as Tl1 counts that element's sites, in the structure's order.", "The formation energy is relative to hcp Tl, fcc Pd (ferromagnetic in r²SCAN, unlike the real metal; the moments lower that metal by about 10 meV per Pd atom) and O₂ molecules.", "Our list of phases has no other structure of this formula, so none was compared.", "In our tests on compounds of Rh, Ir, Pd, Pt or Au with oxygen or a halogen, the gap in r²SCAN was typically 30 to 50% narrower than HSE06's, which may itself be too wide.", "With spin–orbit coupling a gap in r²SCAN is usually too narrow, so it needn't be nearer the real one than the gap without."], "structure": {"cell": {"a": 9.621}, "sites": [["Tl", "4a", 0, 0, 0], ["Tl", "4b", 0.5, 0.5, 0.5], ["Pd", "24d", 0, 0.25, 0.25], ["O", "32f", 0.1418, 0.1418, 0.1418]], "relaxed_in": "r²SCAN", "before_relaxation": {"source": "a calculated one from the Materials Project", "space_group": "Fm-3m", "cell": {"a": 9.627}, "sites": [["Tl", "4a", 0, 0, 0], ["Tl", "4b", 0.5, 0.5, 0.5], ["Pd", "24d", 0, 0.25, 0.25], ["O", "32f", 0.1419, 0.1419, 0.1419]]}}, "values": {"formation_energy_eV_per_atom": -0.727, "energy_above_hull_meV_per_atom": 0, "cohesive_energy_eV_per_atom": 3.95, "band_gap_eV": 1.41, "gap_is_direct": false, "least_direct_gap_eV": 1.63, "density_g_per_cm3": 8.77, "volume_Å3_per_atom": 13.91, "magnetic_order": "none", "formation_energy_with_spin_orbit_eV_per_atom": -0.714, "band_gap_with_spin_orbit_eV": 1.2, "least_direct_gap_with_spin_orbit_eV": 1.2, "dimensions_of_bonding": 3, "is_polar": false, "nearest_neighbours_Å": {"Pd–O": 2.01, "Tl–O": 2.36, "Tl–Pd": 3.4}, "neighbours": {"Tl1": "8 O at 2.36 Å [TlO₈ cube]", "Tl2": "12 Pd at 3.40 Å [cuboctahedron]", "Pd": "4 O at 2.01 Å, 4 Tl at 3.40 Å and 8 Pd at 3.40 Å", "O": "3 Pd at 2.01 Å and 1 Tl at 2.36 Å"}, "lowest_mixture_of_other_formulas": [{"formula": "TlPd6O8", "space_group": "Fm-3m", "share_of_atoms": 0.857, "formation_energy_eV_per_atom": -0.642, "structure_is_from": "Alexandria"}, {"formula": "Tl4O3", "space_group": "P2_1/m", "share_of_atoms": 0.1, "formation_energy_eV_per_atom": -0.727, "structure_is_from": "the Materials Project"}, {"formula": "Pd3Tl", "space_group": "I4/mmm", "share_of_atoms": 0.043, "formation_energy_eV_per_atom": -0.248, "structure_is_from": "the Materials Project"}], "energy_above_that_mixture_meV_per_atom": -94}, "measured": ["Measured: density 8.74 g/cm³ (cubic).", "Measured: density 8.83 g/cm³ (cubic, calculated from lattice constant, X-ray density)."], "notes_on_the_results": {"notes": ["Through its 8 O, Tl1 shares edges with 12 Pd. Through its 4 O, Pd shares edges with 2 Tl, and corners with 8 Pd (Pd–O–Pd 116°).", "The relaxed crystal is itself among the listed phases, one from the Materials Project, and the Materials Project or the COD lists a sample in its space group.", "No moments survive from a start with parallel spins.", "The band gap is indirect, from Γ to L. The least direct gap lies at a point near k = (0.39, 0.02, 0.02). Here k is in the reciprocal axes of the conventional cell."]}, "run_times": {"relaxation_and_ground_state": ["Our DFT code, r²SCAN single point, 2 runs (16 atoms): 5 s (3×3×3 k-mesh) and 13 s (4×4×4 k-mesh, spin-polarised) on 4 vCPUs (AMD EPYC).", "Our DFT code, r²SCAN relaxation (16 atoms, 4×4×4 k-mesh, 5 steps): 11 s on 4 vCPUs (AMD EPYC).", "Our DFT code, r²SCAN relaxation (16 atoms, 6×6×6 k-mesh, 2 steps): 8 s on 16 vCPUs (AMD EPYC).", "Our DFT code, r²SCAN single point with band energies, 3 runs (16 atoms, 4×4×4 k-mesh): from 6 s (bands at 11 k-points) to 9 s (bands at 20 k-points) on 4 vCPUs (AMD EPYC), summing to 22 s.", "Our DFT code, r²SCAN+SOC single point with band energies, 2 runs (16 atoms, 3×3×3 k-mesh): 8 s (with a search for the band edges over many further k-points) and 9 s (bands at 10 k-points) on 16 vCPUs (AMD EPYC).", "Together these used 10 vCPU-minutes."]}}